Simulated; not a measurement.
{"film": "TiAl", "face": "γ-TiAl(110)", "precursor": "TiF4", "co_reactants": ["AlI3", "H2"], "about": "A calculated cycle of thermal atomic layer deposition (ALD), in growth on one face of the film itself, so it says nothing of nucleation on another material. Its values are calculated, and use a measurement only where they say so. The precursor and the process may never have been tried, and volatility wasn't calculated. * marks an adsorbed species, (g) a gas and (s) a solid. Formulas show which atoms are joined, and no multiple bonds.", "caveat": "In rev-vdW-DF2's tests of this slab with Cl, CO and an adatom, a finer k-mesh than the energies' moved an energy of adsorption by up to 0.02 eV (1.3%), a wider cell (where the site was the same) by 0.02 eV (1.4%), and more held layers by 0.09 eV (6.0%), where the percentages are of those energies' mean size. The film is taken to be this form of the crystal, though it may grow in another, or be amorphous. The clean slab has no moment in rev-vdW-DF2, but r²SCAN+rVV10 has a magnetic state that is 5 meV an atom lower, which isn't used.", "series": ["Thermal ALD on γ-TiAl(110) with AlI3 and then H2, in which the metal's precursor changes", "Thermal ALD on γ-TiAl(110) from TiF4, in which the co-reactant changes", "Thermal ALD from TiF4 and AlI3 and then H2, in which the film or its face changes"], "conditions": "TiF4 at 10 Pa for 2 s, then AlI3 at 100 Pa for 10 s, then H2 at 100 Pa for 10 s, each followed by 5 s in vacuum. Single AlI3 units are in equilibrium with larger molecules, which are taken to land as such units with no barrier.", "method": {"slab": "The slab was cut from the crystal at rev-vdW-DF2's lattice (a = 2.808, c = 4.064 Å), and is 8.4 Å thick, with its lowest 57% of atoms held and Al outermost. Its indices are those of the usual four-atom cell, whose a is √2 times that one. In rev-vdW-DF2 it had the lowest surface energy, by only 1 to 3%, of 8 endings of 5 low-index faces that aren't polar, each in its smallest cell, at chemical potentials midway between those of the film's equilibria with its two neighbouring solids.", "dft": "Plane-wave PAW DFT in our DFT code. Each adsorbed fragment and each step was calculated alone on a slab about 11 to 14 Å wide. Learned potentials proposed poses and paths, and rev-vdW-DF2 gave the structures and the adsorbates' harmonic vibrations. r²SCAN+rVV10, optB88-vdW and RPBE are single points on those. optB88-vdW is close kin to rev-vdW-DF2, so their agreement shows little. RPBE has no dispersion, and can leave a molecule unbound on those structures, which acts as a false barrier to its landing, so its kinetics means little for bulky precursors. r²SCAN+rVV10 would make this slab a magnet, so for states with a moment it ran without spin, and rev-vdW-DF2's change with spin was added. ", "network": "The steps were listed by rule: the loss of each ligand, the scissions of small fragments, chosen transfers of H and of ligands, and the ways to volatile products. A step outside that list may be faster. A metal complex or silane that any of our cycles doses is taken only in the pose in which it lands, even where a step makes it on the face. Some have a form that is lower by 0.2 to about 2 eV, so such a step can be far too slow. The co-reactant by itself runs on all this cycle's steps, which depend on the precursor's ligands, so its own deposit, and whether growth counts as self-limited, can differ greatly between cycles on one face.", "rates": "Harmonic transition-state theory, on the adsorbates' own modes less a saddle's lowest, with those under 50 cm⁻¹ raised to that, and ideal gases with their full entropy. There's no tunnelling, and equivalent paths count once. Diffusion and a molecule's landing in its adsorbed state are assumed to have no barrier. An atom joins or leaves a solid, with no barrier, as a bare adatom. On a flat face a lone one usually lies well above the solid, so the last ligand may leave more easily at a real step or island. A metal atom can also do so with one of the face's O, as at a kink, and in a further run with one halogen. Either can give etching, which may or may not be real. Where DFT's layers of a compound film's own elements, or of Al or Zn, gather into islands, atoms also pass straight between those and the solids, which can speed etching as well as growth, though a step's values are a lone adatom's. Other atoms first have to leave theirs.", "simulation": "Our own mean-field rate equations, with 15 sites a nm² and nothing fitted to measurements, ran from the clean face for up to 100 cycles. Residues can go on building up for thousands, so even a growth that isn't marked as still changing may later fall, or stop. By-products never return, one with a metal, Si or B but no C or H leaves no faster than its vapour pressure in that functional allows (where it isn't also a reactant, and the calculated solids and 100 Pa of O2 can make it up; RPBE's is often many powers of ten above the others', and can give false etching), and the face keeps its structure. In a cycle, residues stay on top and block the face, and a solid that their chemical potentials favour is only noted. The precursor was also run by itself, on the steps that all its cycles on this face share, and once more with its metal's carbides, nitrides, oxides and phosphides free to grow and one atomic layer of the film within reach. Any carbon of its own can also become graphite, with no barrier, in a third such run, and in no other. In those three its own O, and its N except on a nitride, are crowded as its other fragments are. No other solid has a surface of its own, so the model can miss the growth of an oxide that ends a real window. The cycles ended sooner only where they repeated exactly, or were very slow to integrate. Any others are marked as still changing if their deposit varied by over 5% plus 0.005 atoms a nm² in the last 30, unless they swing. A swing's mean can depend on the time steps. The metal and each calculated compound of the film's two elements can grow, with no barrier to nucleation or to mixing, though a bare metal atom reaches a compound only through its pure solid, and one atomic layer of the earlier film can react in each cycle, or in the whole of a reactant's run by itself. Many windows rest on that depth. Bare foreign adatoms that are under 1e-20 a site name no solid, unless the face also holds islands of them, or bare carbon chains. A gas whose solids weren't calculated is assumed to have another halide's vapour pressure: TiI3 takes TiBr3's and TiI4 takes TiBr4's. In rev-vdW-DF2 at 300 °C, 37 pairs of one metal's like chlorides, bromides and iodides, of which at least one was under 100 Pa, differed by a mean 0.8 powers of ten (6% of the free energy of vaporisation), and Mo's and Rh's fluorides by up to 4.", "crowding": "A fragment's binding weakens as in DFT's layers of it, or of one with the same two or more atoms other than H, and steeply beyond the densest, which a small cell can make too sharp for a large ligand. Any other, and NH3, is raised by the layer's spreading pressure times its van der Waals footprint, and if it's volatile by at most its binding. Any attraction in DFT's layers is left out, unless single atoms gather into islands. A gas with a calculated vapour pressure counts as volatile above 1e-4 Pa, a sharp switch that can itself start or stop the growth. Only this cycle's own layers lend their curves, so another cycle on this face may crowd the same fragment differently. A molecule that may lie on top of the layer takes almost no room, so one that evaporates slowly can pile up past a layer. A metal complex's saddle is raised as its reactants are, and any other by the mean of its two sides. There are no hydrogen bonds between unlike species, so NH3 and H2O are hindered too much. In 5678 of our rev-vdW-DF2 calculations of a fragment or a saddle in a layer of another, made after this rule was chosen, the mean rise was 0.52 eV, and 0.80 eV by this rule, whose mean error was 0.50 eV (77% of the rises' mean size). 40% of those layers were of O, CO, Cl or F, and 75% on pure metals. A full layer can jam, since a step's products need their whole size in it, which can give a false lack of growth. Growth can be very sensitive to those sizes: making one residue 7% smaller cut one cycle's a hundredfold, and giving fragments that differ only in H their own sizes, in place of one, moved some onsets by over 200 K, in several functionals alike. The model also assumes that H crowds only H, that bare metal atoms crowd only each other, that a co-reactant's own O, N, halogen, Si, B, Al or Zn species crowd only each other (but for O beside a halide or oxide precursor), and that all the rest crowd each other. In DFT's layers those groups do crowd each other. The assumption stands in for a real layer's defects and for reactions on top of it, so the groups' amounts can add up to more than a real face holds. One further run has a single group."}, "checks_against_measurements": ["This model missed our pass mark against published processes (70% of each outcome right, and temperatures within 50 K, better than guessing their median and 75% in order). So did an earlier version, whose cases guided its changes. It ran at its own doses, on flat faces, and is fitted to no case, but wasn't built blind to any. Growth counted, self-limited or not, at any temperature that the paper tried, unless one foreign solid stayed favoured. The figures are rev-vdW-DF2's. Its new cases are too few for a pass. Of 6 processes that grew the metal, it grew it in 3, but all of those are just old cases with one more dose. In 6 that grew an oxide or a nitride, it grew no metal, but nothing else either. For 7 precursors, its temperatures of decomposition were a mean 219 K from the published ones (42% of the absolute temperature; +162 K with its sign), or 120 K (23%; +40 K) if their carbon can become graphite, against 85 K for guessing their median. Many of the published ones are only upper bounds, and one is disputed. On the old cases, which are no test of the changes, it grew the metal in 19 of the 24 that did (RPBE in 4, and rev-vdW-DF2 in 2 if every adsorbate crowds every other), and wrongly in 3 of the 11 that didn't. It was off by 78 K (16%; +58 K) in 18 lowest reported temperatures of growth, against 47 K for guessing, and by 267 K (50%; +255 K) in 8 of decomposition, or 126 K (24%; +37 K) with graphite, against 86 K. Temperatures outside 50 to 650 °C count as those ends, and without graphite 9 of the 15 precursors didn't decompose below 650 °C. Most of the processes that grew the metal burn the ligands of Ru, Rh or Ir, and none confirms the model's growth from a chloride, or of a silicide or an aluminide.", "Against the tabulated enthalpies of 26 whole reactions of 12 precursors (halides, carbonyls and RuO₄), for each molecule of precursor, the mean absolute error was 1.57 eV (47% of the mean size) in rev-vdW-DF2, 1.59 (47%) in r²SCAN+rVV10, 1.94 (57%) in optB88-vdW and 1.76 (52%) in RPBE. Every one was too far uphill in every method, so the methods' spread doesn't show this error. VASP repeated three of them in all but RPBE, and was a further 0.05 to 0.36 eV uphill (2% to 13% of the error). In rev-vdW-DF2, 93 differences between them of over 0.3 eV (5.1 on average) were 15% off, and 95% had the right sign. So rev-vdW-DF2 missed our pass mark (0.5 eV and 15%). For 3 that burn two precursors' ligands, the mean absolute error was 5.53 eV (8.9% of the mean size) in rev-vdW-DF2, 4.46 (7.1%) in r²SCAN+rVV10, 5.67 (9.1%) in optB88-vdW and 4.88 (7.8%) in RPBE. So rev-vdW-DF2 missed our pass mark (the same).", "Against 15 barriers of small molecules on Ru, Rh, Ir and NiAl, derived from measurements (three are those of functionals that match molecular beams, one of them RPBE), the mean absolute error was 0.41 eV (46% of the mean size) in rev-vdW-DF2, 0.50 (55%) in r²SCAN+rVV10, 0.35 (39%) in optB88-vdW and 0.16 (18%) in RPBE. On average rev-vdW-DF2 put the 7 from the gas 0.56 eV (77%) too low, the 5 splittings on the surface 0.29 eV (31%) too low and the 3 recombinations 0.28 eV (22%) too high. In rev-vdW-DF2, 29 differences between them of over 0.2 eV (0.87 on average) were 58% off, and 86% had the right sign. So rev-vdW-DF2 missed our pass mark (0.2 eV and 25%, with differences under 50% off and 85% right in sign). RPBE met it. Trends between faces are barely tested. No measured case had a halogen, a precursor or a large ligand, or was on Mo or a silicide.", "Against 9 binding energies of H, O and small molecules on Ru, Rh and Ir, derived from measurements, the mean absolute error was 0.33 eV (29% of the mean size) in rev-vdW-DF2, 0.49 (43%) in r²SCAN+rVV10, 0.33 (29%) in optB88-vdW and 0.29 (25%) in RPBE. In rev-vdW-DF2, all of them were too strong. RPBE's error is mostly that of NH₃ and two alkanes, which it binds too weakly or not at all. In rev-vdW-DF2, 7 differences between them of over 0.2 eV (0.61 on average) were 25% off, and 100% had the right sign. So rev-vdW-DF2 missed our pass mark (0.2 eV and 25%, with differences under 50% off and 85% right in sign). Trends between faces are barely tested. No measured case had a halogen, a precursor or a large ligand, or was on Mo or a compound."], "this_network": {"fragments": 37, "steps": {"with a saddle": 42, "with no saddle on their lowest proposed path": 3, "with an estimated top": 3, "dropped, since a fragment of theirs falls apart by itself": 2, "left out for want of a value": 1}, "layers": 6, "left_out": ["AlI* + H* → Al* + HI*"]}, "how_steps_are_given": "Each functional's list is the reaction energy and the barrier (electronic, in eV), and log10 of the rate constant per second at 200, 300 and 400 °C. All are for the bare face, and count from reactants that lie apart, so crowding changes them. A rate is the constant times each reactant's coverage, and a landing's is for one site at its dose's pressure. The bonds and the prefactor are rev-vdW-DF2's, and the prefactor goes with the electronic barrier at 300 °C. The lists of fastest steps rank only scissions, chosen transfers and desorption, and not additions or most other reverse steps, which may be faster.", "cycle": {"simulation": "rev-vdW-DF2's at 400 °C", "outcome": "etching; a dose converts or removes nearly all of the main solid within reach, so the amounts may depend on that assumed depth", "route": "A closed route for one unit of film, which doesn't run at any useful rate. It's pieced together from the commonest steps in any of that simulation's cycles, with a preference for taking up a co-reactant and for ordinary by-products.", "net": {"reaction": "TiF4(g) + 5/2 [AlI3]2(g) + 7/2 H2(g) → TiAl(s) + 4 AlFI2(g) + 7 HI(g)", "electronic energy, and free energy at 200, 300 and 400 °C with each gas at 1 bar, in eV": {"rev-vdW-DF2": [8.82, 5.32, 4.67, 4.03], "r²SCAN+rVV10": [9.45, 5.96, 5.3, 4.66], "optB88-vdW": [9.26, 5.77, 5.12, 4.48], "RPBE": [8.04, 4.54, 3.89, 3.25]}, "agreement": "The functionals agree on the sign at 300 °C, where they differ by up to 1.41 eV, or 30% of its mean size.", "by_other_methods": {"about": "Enthalpy at 298 K, partly from measurement. The gases and the solid's free atoms are in each method, in Gaussians, with rev-vdW-DF2's vibrations. The atoms condense by their elements' measured enthalpies of sublimation (CRC Handbook, 2000), and a compound forms from its elements in rev-vdW-DF2. It has no spin–orbit coupling, whose lowering of a heavy atom would put deposition further downhill. No rate or simulation uses it. Against the tabulated enthalpies of 12 reductions of gaseous halides and oxides by H₂, the mean absolute error was 0.46 eV (20% of the mean size) in ωB97M-V, 0.55 (23%) in ωB97M(2) and 0.35 (15%) in CCSD(T). So ωB97M-V missed our pass mark (0.5 eV and 15%). On the 26 reactions by which the slabs' methods were checked, the mean absolute error was 0.72 eV (21% of the mean size) in ωB97M-V, 0.85 (25%) in ωB97M(2) and 0.32 (9.4%) in CCSD(T). On the 3 that burn ligands, the mean absolute error was 1.68 eV (2.7% of the mean size) in ωB97M-V, 1.68 (2.7%) in ωB97M(2) and 0.32 (2.1%) in CCSD(T) (on the 1 that gave a value). No scored case had Rh or Ir.", "enthalpy_at_25_°C_eV": {"CCSD(T)": 8.39, "ωB97M-V": 8.17, "ωB97M(2)": 8.62}}}, "doses": [{"dose": "TiF4", "sum": "TiF4(g) → TiF4*", "steps": [{"step": "TiF4(g) → TiF4*", "rev-vdW-DF2": [-2.5, 0.0, 3.9, 3.8, 3.8], "r²SCAN+rVV10": [-2.9, 0.0, 3.9, 3.8, 3.8], "optB88-vdW": [-2.66, 0.0, 3.9, 3.8, 3.8], "RPBE": [-1.49, 0.0, 3.9, 3.8, 3.8]}]}, {"dose": "AlI3", "sum": "5/2 [AlI3]2(g) + TiF4* → TiAl(s) + 4 AlFI2(g) + 7 I*", "steps": [{"step": "[AlI3]2(g) → 2 AlI2* + 2 I*", "times": "5/2", "note": "No minimum was found for AlI3*, whose pieces stand for it.", "rev-vdW-DF2": [-3.71, 0.0, 3.1, 1.4, 0.2], "r²SCAN+rVV10": [-3.8, 0.0, 4.0, 2.5, 1.1], "optB88-vdW": [-3.62, 0.0, 3.4, 1.7, 0.4], "RPBE": [-2.27, 0.0, -0.9, -1.9, -2.6]}, {"step": "TiF4* + AlI2* → AlFI2* + TiF3*", "rev-vdW-DF2": [0.54, 0.61, 6.6, 7.8, 8.5], "r²SCAN+rVV10": [0.6, 0.65, 6.2, 7.4, 8.3], "optB88-vdW": [0.53, 0.6, 6.8, 7.9, 8.7], "RPBE": [0.49, 0.66, 6.1, 7.3, 8.2], "bonds_at_the_saddle": "Ti–F 2.69 Å, F–Al 2.04 Å", "log10_prefactor": 13.1}, {"step": "TiF3* → TiF2* + F*", "rev-vdW-DF2": [0.47, 0.72, 5.5, 6.9, 7.8], "r²SCAN+rVV10": [0.57, 0.88, 3.8, 5.5, 6.6], "optB88-vdW": [0.47, 0.72, 5.6, 6.9, 7.8], "RPBE": [0.46, 0.64, 6.4, 7.6, 8.4], "bonds_at_the_saddle": "Ti–F 3.17 Å", "log10_prefactor": 13.2}, {"step": "AlI2* → AlI* + I*", "rev-vdW-DF2": [0.17, 0.22, 10.1, 10.5, 10.8], "r²SCAN+rVV10": [0.19, 0.25, 9.7, 10.2, 10.5], "optB88-vdW": [0.16, 0.21, 10.1, 10.5, 10.8], "RPBE": [0.13, 0.24, 9.9, 10.3, 10.6], "bonds_at_the_saddle": "Al–I 3.24 Å", "log10_prefactor": 12.4}, {"step": "TiF2* → TiF* + F*", "rev-vdW-DF2": [0.84, 1.14, 0.9, 3.1, 4.5], "r²SCAN+rVV10": [0.99, 1.35, -1.3, 1.3, 3.0], "optB88-vdW": [0.85, 1.13, 1.1, 3.2, 4.6], "RPBE": [0.74, 1.11, 1.3, 3.4, 4.8], "bonds_at_the_saddle": "Ti–F 3.13 Å", "log10_prefactor": 13.1}, {"step": "AlI* → Al* + I*", "rev-vdW-DF2": [0.74, 0.77, 4.5, 5.9, 6.9], "r²SCAN+rVV10": [0.89, 0.95, 2.6, 4.3, 5.6], "optB88-vdW": [0.74, 0.77, 4.4, 5.9, 6.9], "RPBE": [0.85, 0.85, 3.9, 5.4, 6.5], "bonds_at_the_saddle": "Al–I 3.29 Å", "log10_prefactor": 12.7}, {"step": "TiF* → Ti* + F*", "rev-vdW-DF2": [0.75, 1.03, 1.3, 3.2, 4.5], "r²SCAN+rVV10": [0.87, 1.2, -0.5, 1.7, 3.3], "optB88-vdW": [0.73, 1.01, 1.6, 3.4, 4.7], "RPBE": [0.93, 1.14, 0.2, 2.3, 3.7], "bonds_at_the_saddle": "Ti–F 3.19 Å", "log10_prefactor": 12.3}, {"step": "AlI2* + F* → AlFI2*", "times": "3", "rev-vdW-DF2": [-0.31, 0.2, 10.5, 10.9, 11.2], "r²SCAN+rVV10": [-0.4, 0.23, 10.2, 10.7, 11.0], "optB88-vdW": [-0.33, 0.19, 10.7, 11.0, 11.3], "RPBE": [-0.32, 0.15, 11.1, 11.4, 11.6], "bonds_at_the_saddle": "Al–F 3.20 Å", "log10_prefactor": 12.7}, {"step": "AlFI2* → AlFI2(g)", "times": "4", "rev-vdW-DF2": [2.35, 2.35, -6.7, -2.5, 0.4], "r²SCAN+rVV10": [2.56, 2.56, -8.9, -4.3, -1.1], "optB88-vdW": [2.35, 2.35, -6.7, -2.5, 0.4], "RPBE": [1.51, 1.51, 2.2, 6.7], "log10_prefactor": 18.2}, {"step": "Ti* → Ti(s)", "reaction_energy_eV": {"rev-vdW-DF2": -0.58, "r²SCAN+rVV10": -0.61, "optB88-vdW": -0.57, "RPBE": -0.46}}, {"step": "Ti(s) + Al* → TiAl(s)", "reaction_energy_eV": {"rev-vdW-DF2": -1.06, "r²SCAN+rVV10": -1.22, "optB88-vdW": -1.03, "RPBE": -1.1}}]}, {"dose": "H2", "sum": "7/2 H2(g) + 7 I* → 7 HI(g)", "steps": [{"step": "H2(g) → H2*", "times": "7/2", "rev-vdW-DF2": [-0.05, 0.0, 5.8, 5.7, 5.7], "r²SCAN+rVV10": [-0.04, 0.0, 5.8, 5.7, 5.7], "optB88-vdW": [-0.06, 0.0, 5.8, 5.7, 5.7], "RPBE": [0.0, 0.0, 5.8, 5.7, 5.7]}, {"step": "H2* → 2 H*", "times": "7/2", "rev-vdW-DF2": [-1.09, 0.55, 4.8, 5.8, 6.5], "r²SCAN+rVV10": [-1.23, 0.55, 4.8, 5.8, 6.5], "optB88-vdW": [-1.04, 0.57, 4.6, 5.6, 6.3], "RPBE": [-0.81, 0.66, 3.6, 4.8, 5.6], "bonds_at_the_saddle": "H–H 0.78 Å", "log10_prefactor": 10.6}, {"step": "H* + I* → HI*", "times": "7", "note": "Its top isn't a converged saddle, but is held where a learned potential's was.", "rev-vdW-DF2": [1.74, 1.81, 0.9], "r²SCAN+rVV10": [1.87, 1.92, -6.0, -2.4, 0.1], "optB88-vdW": [1.74, 1.82, -5.0, -1.6, 0.8], "RPBE": [1.58, 1.6, -2.8, 0.3, 2.4], "log10_prefactor": 14.4}, {"step": "HI* → HI(g)", "times": "7", "rev-vdW-DF2": [0.29, 0.29, 11.8, 12.2, 12.4], "r²SCAN+rVV10": [0.27, 0.27, 12.0, 12.3, 12.6], "optB88-vdW": [0.33, 0.33, 11.4, 11.8, 12.1], "RPBE": [-0.02, 0.0, 13.0, 13.1, 13.1], "log10_prefactor": 14.7}]}]}, "competing_reactions": {"fastest_steps_of_each_reactant_and_ligand": {"TiF4*": [{"step": "TiF4* + Al* → TiF3* + AlF*", "note": "Its top is the highest of several saddles.", "rev-vdW-DF2": [0.04, 0.4, 8.6, 9.4, 9.9], "r²SCAN+rVV10": [0.05, 0.48, 7.8, 8.7, 9.3], "optB88-vdW": [0.06, 0.42, 8.4, 9.2, 9.7], "RPBE": [-0.15, 0.49, 7.6, 8.5, 9.2], "bonds_at_the_saddle": "Ti–F 1.97 Å, F–Al 2.32 Å", "log10_prefactor": 12.9}, {"step": "TiF4* + AlI2* → AlFI2* + TiF3*", "values": "as above"}, {"step": "TiF4* → TiF3* + F*", "rev-vdW-DF2": [0.86, 1.06, 2.3, 4.3, 5.7], "r²SCAN+rVV10": [1.01, 1.24, 0.4, 2.7, 4.3], "optB88-vdW": [0.87, 1.08, 2.2, 4.2, 5.6], "RPBE": [0.8, 1.0, 3.0, 4.8, 6.1], "bonds_at_the_saddle": "Ti–F 3.14 Å", "log10_prefactor": 13.6}, {"step": "TiF4* → TiF4(g)", "rev-vdW-DF2": [2.5, 2.5, -8.3, -3.8, -0.7], "r²SCAN+rVV10": [2.9, 2.9, -12.5, -7.2, -3.6], "optB88-vdW": [2.66, 2.66, -9.9, -5.1, -1.8], "RPBE": [1.49, 1.49, 2.5, 5.1, 6.9], "log10_prefactor": 18.2}], "H2*": [{"step": "H2* → H2(g)", "rev-vdW-DF2": [0.05, 0.05, 11.7, 11.6, 11.5], "r²SCAN+rVV10": [0.04, 0.04, 11.8, 11.7, 11.6], "optB88-vdW": [0.06, 0.06, 11.6, 11.5, 11.5], "RPBE": [0.0, 0.0, 12.2, 12.0, 11.9], "log10_prefactor": 12.0}, {"step": "H2* → 2 H*", "values": "as above"}, {"step": "H2* + F* → HF* + H*", "note": "Its top isn't a converged saddle, but is held where a learned potential's was.", "rev-vdW-DF2": [0.68, 1.21, -1.8, 0.5, 2.0], "r²SCAN+rVV10": [0.63, 1.18, 0.7, 2.3], "optB88-vdW": [0.81, 1.33, -3.1, -0.6, 1.2], "RPBE": [0.63, 1.22, -1.9, 0.4, 2.0], "log10_prefactor": 11.1}]}, "the_precursor_alone": {"about": "One dose and purge of the precursor on the clean face at 400 °C, in rev-vdW-DF2's simulation.", "gases_given_off_less_taken_up_per_nm2": {"TiF3(g)": 20, "TiF4(g)": -16, "AlF(g)": 2.4, "AlF3(g)": 0.27}, "left_on_each_nm2": {"Al*": 0.27, "F*": 0.17, "TiF4*": 0.12, "AlF*": 0.091}, "one_of_its_routes": "1/4 TiAl(s) + TiF4(g) → 5/4 TiF3(g) + 1/4 AlF(g)", "steps": [{"step": "TiF4(g) → TiF4*", "values": "as above"}, {"step": "TiF4* → TiF3* + F*", "values": "as above"}, {"step": "TiF3* → TiF3(g)", "times": "5/4", "rev-vdW-DF2": [2.68, 2.68, -9.5, -4.7, -1.4], "r²SCAN+rVV10": [2.85, 2.85, -11.4, -6.3, -2.7], "optB88-vdW": [2.74, 2.74, -10.2, -5.3, -1.8], "RPBE": [1.83, 1.83, -0.5, 2.7, 5.0], "log10_prefactor": 18.8}, {"step": "TiAl(s) → Ti(s) + Al*", "times": "1/4", "reaction_energy_eV": {"rev-vdW-DF2": 1.06, "r²SCAN+rVV10": 1.22, "optB88-vdW": 1.03, "RPBE": 1.1}}, {"step": "Ti(s) → Ti*", "times": "1/4", "reaction_energy_eV": {"rev-vdW-DF2": 0.58, "r²SCAN+rVV10": 0.61, "optB88-vdW": 0.57, "RPBE": 0.46}}, {"step": "Al* + F* → AlF*", "times": "1/4", "rev-vdW-DF2": [-0.82, 0.07, 11.9, 12.0, 12.1], "r²SCAN+rVV10": [-0.96, 0.08, 11.7, 11.9, 12.0], "optB88-vdW": [-0.81, 0.05, 12.0, 12.2, 12.2], "RPBE": [-0.95, 0.0, 13.0, 13.1, 13.0], "bonds_at_the_saddle": "Al–F 2.91 Å", "log10_prefactor": 12.6}, {"step": "AlF* → AlF(g)", "times": "1/4", "rev-vdW-DF2": [2.1, 2.1, -6.1, -2.4, 0.2], "r²SCAN+rVV10": [2.62, 2.62, -11.6, -6.9, -3.7], "optB88-vdW": [2.02, 2.02, -5.3, -1.7, 0.8], "RPBE": [1.89, 1.89, -3.8, -0.5, 1.8], "log10_prefactor": 16.1}, {"step": "Ti* + F* → TiF*", "times": "1/4", "rev-vdW-DF2": [-0.75, 0.28, 9.9, 10.5, 10.8], "r²SCAN+rVV10": [-0.87, 0.33, 9.4, 10.0, 10.4], "optB88-vdW": [-0.73, 0.27, 10.0, 10.5, 10.9], "RPBE": [-0.93, 0.2, 10.7, 11.1, 11.4], "bonds_at_the_saddle": "Ti–F 3.19 Å", "log10_prefactor": 12.9}, {"step": "TiF* + F* → TiF2*", "times": "1/4", "rev-vdW-DF2": [-0.84, 0.3, 8.8, 9.4, 9.8], "r²SCAN+rVV10": [-0.99, 0.36, 8.2, 8.9, 9.3], "optB88-vdW": [-0.85, 0.28, 9.1, 9.6, 9.9], "RPBE": [-0.74, 0.37, 8.1, 8.8, 9.3], "bonds_at_the_saddle": "Ti–F 3.13 Å", "log10_prefactor": 12.0}, {"step": "TiF2* + F* → TiF3*", "times": "1/4", "rev-vdW-DF2": [-0.47, 0.26, 10.1, 10.6, 10.9], "r²SCAN+rVV10": [-0.57, 0.32, 9.4, 10.0, 10.4], "optB88-vdW": [-0.47, 0.25, 10.2, 10.6, 11.0], "RPBE": [-0.46, 0.18, 10.9, 11.2, 11.5], "bonds_at_the_saddle": "Ti–F 3.17 Å", "log10_prefactor": 12.8}]}, "by_thermodynamics": {"about": "Each reactant's most favourable overall reaction by itself or with the film, whatever its rate, among the calculated solids and this network's gases, by rev-vdW-DF2's free energy at 300 °C.", "TiF4": {"reaction": "5/2 TiAl(s) + TiF4(g) → 7/6 Ti3Al(s) + 4/3 AlF3(s)", "electronic energy, and free energy at 200, 300 and 400 °C with each gas at 1 bar, in eV": {"rev-vdW-DF2": [-2.31, -1.17, -0.95, -0.74], "r²SCAN+rVV10": [-2.84, -1.7, -1.48, -1.27], "optB88-vdW": [-2.74, -1.61, -1.39, -1.17], "RPBE": [-0.8, 0.34, 0.56, 0.78]}, "agreement": "The functionals disagree on the sign at 300 °C, where they differ by up to 2.04 eV, or 186% of its mean size."}, "AlI3": {"reaction": "5/2 TiAl(s) + AlI3(g) → 7/4 TiAl2(s) + 3/4 TiI4(g)", "electronic energy, and free energy at 200, 300 and 400 °C with each gas at 1 bar, in eV": {"rev-vdW-DF2": [-0.89, -0.61, -0.55, -0.5], "r²SCAN+rVV10": [-0.98, -0.7, -0.65, -0.6], "optB88-vdW": [-0.83, -0.56, -0.5, -0.45], "RPBE": [-0.82, -0.54, -0.49, -0.44]}, "agreement": "The functionals agree on the sign at 300 °C, where they differ by up to 0.16 eV, or 29% of its mean size."}, "H2": {"reaction": "2 TiAl(s) + H2(g) → TiAl2(s) + TiH2(s)", "electronic energy, and free energy at 200, 300 and 400 °C with each gas at 1 bar, in eV": {"rev-vdW-DF2": [-1.23, -0.45, -0.31, -0.16], "r²SCAN+rVV10": [-1.34, -0.57, -0.42, -0.27], "optB88-vdW": [-1.23, -0.45, -0.31, -0.16], "RPBE": [-0.86, -0.08, 0.07, 0.22]}, "agreement": "The functionals disagree on the sign at 300 °C, where they differ by up to 0.49 eV, or 177% of its mean size."}}, "decomposition_in_the_gas": {"method": "Single points in Gaussian bases in our DFT code, on PBE0-D3(BJ) structures, for the single steps that a search with the learned potential OrbMol-v2 found likeliest. Saddles have transition-state theory's rates, and bonds that break without one a ceiling, from rejoining at every collision. The rates are for 10 Pa of the vapour in 100 Pa of N2, and are forward ones alone, so less is lost where the products rejoin. Surfaces, chains and routes of several steps aren't counted, and can be far faster. Against 5 measured rates of silanes' and aluminium alkyls' eliminations at high pressure, the rates were off by a mean factor of 18.1 in ωB97M-V, 19.8 in PBE0-D3(BJ) and 86.0 in r²SCAN-D4. As free-energy barriers, in ωB97M-V, 8 differences between them of over 0.2 eV (0.68 on average) were 29% off, and 100% had the right sign. So ωB97M-V missed our pass mark (tenfold, with differences under 50% off and 85% right in sign). No transition metal's rate was checked, nor the slowing at low pressure. These rates aren't in the simulation.", "TiF4": {"fastest_at_400_°C": "TiF4 → TiF3 + F", "log10 of a ceiling on the calculated channels' forward rate per second at 200, 300 and 400 °C": {"ωB97M-V": [-42.3, -32.2, -25.2], "PBE0-D3(BJ)": [-42.5, -32.3, -25.3], "r²SCAN-D4": [-46.8, -35.9, -28.3], "ωB97M(2)": [-43.5, -33.2, -26.0], "CCSD(T)": [-43.4, -33.1, -26.0]}}, "AlI3": {"fastest_at_400_°C": "AlI3 → AlI2 + I", "log10 of a ceiling on the calculated channels' forward rate per second at 200, 300 and 400 °C": {"ωB97M-V": [-21.0, -15.3, -11.3], "PBE0-D3(BJ)": [-20.9, -15.2, -11.2], "r²SCAN-D4": [-20.4, -14.8, -10.9], "ωB97M(2)": [-22.0, -16.1, -12.0], "CCSD(T)": [-21.9, -16.1, -12.0]}, "notes_on_the_results": {"doubts": ["The splitting of Al2I6 isn't counted as decomposition. In ωB97M-V, 14.1% of the formula units in 10 Pa are single AlI3 at 100 °C, and 100% at 400 °C. The total lacks their reactions with each other, and the oligomers' own channels."]}}, "H2": {"fastest_at_400_°C": "H2 → 2 H", "log10 of a ceiling on the calculated channels' forward rate per second at 200, 300 and 400 °C": {"ωB97M-V": [-39.8, -31.6, -25.8], "PBE0-D3(BJ)": [-38.0, -30.1, -24.5], "r²SCAN-D4": [-39.4, -31.3, -25.6], "ωB97M(2)": [-39.8, -31.6, -25.8], "CCSD(T)": [-40.2, -31.9, -26.1]}}}}, "simulated_growth": {"about": "Simulated every 25 °C. Growth is the metal's atoms a nm² in the last cycle, and counts from 0.15. It's unlimited, as in chemical vapour deposition, if it's over 30 or if a dose of the precursor by itself still deposits over a quarter as much after 200 to 1,900 s of it, on the shared steps, which lack any traps or routes that this cycle's add. That deposit may then still be changing, by tenfold or more. What one reactant deposits otherwise is named at about that share, and etching is a net loss of the metal. Such rates assume an endless supply of gas. Self-limited growth needn't be saturated, since the cycle may clear the residues that stop a reactant by itself. A window is where growth is self-limited, the metal's share of the deposit is within 9 at.% of the film's, the precursor doesn't go on depositing with its residues, and no foreign solid is named. One is named only if it's favoured at the end of every dose (in unlimited growth, of the precursor's), among the elements and the incomplete set of compounds, nearly all binary, that were calculated. The face also has to hold over one atom a nm² of each of its foreign elements, even if only in whole ligands, so a solid may be favoured within a window too. Of several, the one that gains most for each of its atoms is named, though another may be more stable. All four functionals put every checked deposition from a halide, a carbonyl or RuO4 too far uphill, by about half of its enthalpy's mean size, so a lack of growth, or etching, may be false even where they agree.", "doubt": "AlF or AlF2I or AlF3 or AlFI2 or TiF3 leaves as fast as its vapour pressure in the model allows at 125 and 275 to 450 °C in rev-vdW-DF2; 175 to 200 and 350 to 625 °C in r²SCAN+rVV10; 175 to 225 and 275 to 475 °C in optB88-vdW; 75 °C in RPBE. That rate is an upper bound, and the pressure can be several powers of ten off, so any etching, onset or end of growth there is unsure. In rev-vdW-DF2 at 200 and 350 to 400 °C a dose converts or removes nearly all of the main solid in the one layer within reach, so with a deeper reach it might go on. Near or below the simulated amounts of I*, DFT's layers rebuild the face or react, so their saturation is unsure, and a real face may go on reacting.", "rev-vdW-DF2": {"outcomes": {"50 to 75 °C": "no growth of TiAl, with solid AlF3 favoured", "100 to 125 °C": "no growth of TiAl, with solid TiH2 favoured", "150 to 175 °C": "no growth of TiAl", "200 °C": "no growth of TiAl; a dose converts or removes nearly all of the main solid within reach, so the amounts may depend on that assumed depth", "225 to 325 °C": "etching", "350 to 650 °C": "etching; a dose converts or removes nearly all of the main solid within reach, so the amounts may depend on that assumed depth"}, "°C": [100, 150, 200, 250, 300, 350, 400], "Ti in a cycle": [0, -0.021, -0.12, -0.29, -0.91, -7.5, -7.5], "Al in a cycle": [0, -0.021, -0.12, -0.29, -0.91, -7.5, -7.5], "Ti from the precursor alone": [0, 0, 0, -0.0072, -0.14, "etches all within reach", "etches all within reach"], "at_200_°C_where_the_cycles_give_no_growth": {"left_on_each_nm2": {"H*": 4.7, "TiI2*": 1.4, "TiI3*": 1.0, "TiF4*": 0.78}}}, "r²SCAN+rVV10": {"outcomes": {"50 to 175 °C": "no growth of TiAl, with solid AlF3 favoured", "200 to 250 °C": "no growth of TiAl", "275 to 400 °C": "etching", "425 to 650 °C": "etching; a dose converts or removes nearly all of the main solid within reach, so the amounts may depend on that assumed depth"}, "°C": [100, 150, 200, 250, 300, 350, 400], "Ti in a cycle": [0, 0, -0.04, -0.14, -0.76, -0.87], "Al in a cycle": [0, 0, -0.04, -0.14, -0.76, -0.87], "Ti from the precursor alone": [0, 0, 0, 0, -0.0075, 0]}, "optB88-vdW": {"outcomes": {"50 to 150 °C": "no growth of TiAl, with solid AlF3 favoured", "175 °C": "etching, with solid AlF3 favoured", "200 to 275 °C": "etching", "300 to 650 °C": "etching; a dose converts or removes nearly all of the main solid within reach, so the amounts may depend on that assumed depth"}, "°C": [100, 150, 200, 250, 300, 350, 400], "Ti in a cycle": [-0.0078, -0.053, -0.31, -0.53, -3.7, -7.5, -7.5], "Al in a cycle": [0.007, -0.053, -0.31, -0.53, -3.7, -7.5, -7.5], "Ti from the precursor alone": [0, 0, 0, -0.05, 0, "etches all within reach", "etches all within reach"], "at_150_°C_where_the_cycles_give_no_growth": {"left_on_each_nm2": {"H*": 4.3, "TiF4*": 3.6, "AlI*": 3.5, "AlI2*": 1.3}}}, "RPBE": {"outcomes": {"50 to 175 °C": "no growth of TiAl", "200 to 225 °C": "etching", "250 to 650 °C": "etching; a dose converts or removes nearly all of the main solid within reach, so the amounts may depend on that assumed depth"}, "°C": [100, 150, 200, 250, 300, 350, 400], "Ti in a cycle": [-0.021, -0.023, -0.24, -1.8, -7.5, -7.5, -7.5], "Al in a cycle": [-0.021, -0.023, -0.24, -1.8, -7.5, -7.5, -7.5], "Ti from the precursor alone": [0, -0.0083, -0.052, "etches all within reach", "etches all within reach", "etches all within reach", "etches all within reach"], "at_175_°C_where_the_cycles_give_no_growth": {"left_on_each_nm2": {"AlI*": 3.9, "Al*": 0.51, "H*": 0.14}}}, "rev-vdW-DF2, if every adsorbate crowds every other": {"50 °C": "no growth of TiAl, with solid AlF3 favoured", "75 to 250 °C": "no growth of TiAl", "275 to 325 °C": "etching", "350 to 650 °C": "etching; a dose converts or removes nearly all of the main solid within reach, so the amounts may depend on that assumed depth"}, "rev-vdW-DF2, if a metal atom can join or leave the film with one halogen, as at a kink": {"50 to 100 °C": "no growth of TiAl, with solid AlF3 favoured", "125 to 175 °C": "no growth of TiAl", "200 to 275 °C": "etching", "300 to 650 °C": "etching; a dose converts or removes nearly all of the main solid within reach, so the amounts may depend on that assumed depth"}}, "one_simulated_cycle": {"about": "Cycle 3 of rev-vdW-DF2's simulation at 400 °C, on each nm². Only the largest amounts are given.", "doses": [{"dose": "TiF4", "gases_given_off_less_taken_up": {"TiF3(g)": 20, "TiF4(g)": -16, "AlF(g)": 2.3, "AlF3(g)": 0.27, "AlF2I(g)": 0.017, "H2(g)": 0.0066}, "left_after_its_purge": {"Al*": 0.26, "F*": 0.17, "TiF4*": 0.12, "AlF*": 0.09}, "change_in_solids": {"TiAl(s)": -5.3, "TiAl2(s)": 1.0, "Al3Ti(s)": 0.077}}, {"dose": "AlI3", "gases_given_off_less_taken_up": {"AlI(g)": 16, "AlI3(g)": -12, "TiI3(g)": 2.5, "TiI4(g)": 0.97, "AlFI2(g)": 0.79, "I2(g)": 0.29, "I(g)": 0.049}, "left_after_its_purge": {"I*": 6.5}, "change_in_solids": {"TiAl(s)": -2.2, "TiAl2(s)": -1.0, "Al3Ti(s)": -0.077}}, {"dose": "H2", "gases_given_off_less_taken_up": {"HI(g)": 6.4, "H2(g)": -3.2}, "left_after_its_purge": {}, "change_in_solids": {}}]}, "simulated_window_up_to_400_°C": {"rev-vdW-DF2": "none", "r²SCAN+rVV10": "none", "optB88-vdW": "none", "RPBE": "none", "agreement": "No functional has one.", "rev-vdW-DF2, if every adsorbate crowds every other": "none", "rev-vdW-DF2, if the steps whose tops weren't found have no barrier": "none", "rev-vdW-DF2, if a metal atom can join or leave the film with one halogen, as at a kink": "none"}}